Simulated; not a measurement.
{"formula": "C13H11ClF2N2O3", "space_group": "P-1", "property": "Bader charges", "method": {"name": "r²SCAN+rVV10, with Bader's analysis of the density", "program": "our DFT code", "known_error": "In our tests on over 100 crystals, our DFT code's and VASP's mean charges of an element differed by 0.01 e in the median, and by about 0.3 e at most, in perchlorates, where our DFT code's match a calculation with all the electrons."}, "notes": ["Sites are numbered by element in the order of the structure's list, and are given only where an element's atoms differ by 0.05 e or more.", "A Bader charge is not an oxidation state: in a salt it's usually smaller, and in an alloy it also counts how the atoms share the space.", "Our own script averages the atoms' charges, and gives any maximum of the density on a bond between two like atoms of a non-metal or metalloid to those atoms.", "The remaining notes are on the crystal's structure and ground state.", "In a crystal of molecules, the gap in r²SCAN+rVV10 was typically 35 to 45% narrower than by G₀W₀ in our tests."], "structure": {"cell": {"a": 6.046, "b": 8.402, "c": 13.112, "alpha": 91.31, "beta": 99.81, "gamma": 105.03}, "sites": [["C", "2i", 0.0194, 0.2701, 0.0664], ["C", "2i", 0.0417, 0.2409, 0.5486], ["C", "2i", 0.0538, 0.4703, 0.8276], ["C", "2i", 0.1524, 0.4818, 0.1909], ["C", "2i", 0.1164, 0.3257, 0.4554], ["C", "2i", 0.1954, 0.6939, 0.9593], ["C", "2i", 0.2309, 0.5607, 0.9043], ["C", "2i", 0.3103, 0.0978, 0.854], ["C", "2i", 0.377, 0.7915, 0.0397], ["C", "2i", 0.3854, 0.2019, 0.3948], ["C", "2i", 0.4129, 0.0603, 0.3256], ["C", "2i", 0.4679, 0.0157, 0.8369], ["C", "2i", 0.4664, 0.8784, 0.7645], ["H", "2i", -0.0254, 0.3646, 0.4091], ["H", "2i", 0.0569, 0.1692, 0.0257], ["H", "2i", 0.1062, 0.8665, 0.4754], ["H", "2i", -0.015, 0.3255, 0.5961], ["H", "2i", 0.0737, 0.3656, 0.784], ["H", "2i", 0.1318, 0.0753, 0.8151], ["H", "2i", 0.1834, 0.2021, 0.5953], ["H", "2i", 0.27, 0.4299, 0.4752], ["H", "2i", 0.2871, 0.8112, 0.7318], ["H", "2i", 0.3949, 0.5287, 0.9212], ["H", "2i", 0.4459, 0.2081, 0.1958], ["O", "2i", 0.1658, 0.2052, 0.3858], ["O", "2i", 0.3294, 0.914, 0.0946], ["O", "2i", 0.4461, 0.705, 0.5522], ["N", "2i", 0.1903, 0.3565, 0.1404], ["N", "2i", 0.4108, 0.22, 0.9325], ["Cl", "2i", 0.3802, 0.5917, 0.2862], ["F", "2i", 0.2019, 0.9515, 0.2889], ["F", "2i", 0.4597, 0.025, 0.6125]], "relaxed_in": "r²SCAN+rVV10", "starting_structure": "a measured one from the Crystallography Open Database"}, "values": {"mean_charges_e": {"C": 0.51, "H": 0.08, "O": -1.16, "N": -1.27, "Cl": -0.21, "F": -0.68}, "charges_of_unlike_sites_e": {"C1": 0.59, "C2": 0.0, "C3": 0.03, "C4": 0.69, "C5": 0.38, "C6": 0.02, "C7": -0.01, "C8": 0.47, "C9": 1.16, "C10": 1.73, "C11": 1.19, "C12": 0.41, "C13": 0.03, "H1": 0.05, "H2": 0.1, "H3": 0.04, "H4": 0.03, "H5": 0.1, "H6": 0.12, "H7": 0.03, "H8": 0.1, "H9": 0.08, "H10": 0.13, "H11": 0.13, "O1": -1.14, "O2": -1.14, "O3": -1.21, "N1": -1.3, "N2": -1.24}, "mean_basin_volumes_Å3": {"C": 8.4, "H": 6.3, "O": 15.4, "N": 15.6, "Cl": 29.1, "F": 14.6}}, "ground_state": {"method": "r²SCAN+rVV10", "program": "our DFT code", "energy_above_hull_meV_per_atom": 314, "magnetic_order": "none"}, "notes_on_the_results": {"notes": ["The remaining notes are on the crystal's structure and ground state.", "Its volume ends 10% smaller and its cell's c ends 7% shorter than in the measured structure from which it began. The calculation leaves out thermal and zero-point expansion."]}, "run_times": {"this_property": ["Our DFT code, r²SCAN+rVV10 single point with Bader charges (64 atoms, 72 k-points): 47 s on 16 vCPUs (AMD EPYC)."]}}